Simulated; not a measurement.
{"title": "GeH₃(g) + H* → GeH₄(g), at a surface Ge atom next to Ge on H-covered Si(001)-2×1", "sort": "abstraction by a radical", "process": "epitaxy on Si from the vapour, or its doping, pretreatment or contamination", "equation": "GeH₃(g) + H* → GeH₄(g)", "surface": "H-covered Si(001)-2×1: rows of dimers, eight to a cell. Each dangling bond bears H. The site is the two atoms of one dimer (Ge and Ge), which each bear H. The step takes place at the first of those two atoms. In the equation, * marks a group on the surface.", "molecules": ["the germyl radical"], "series": [{"series": "abstraction by a radical, as the reaction changes (crystal: Si; face: (001)-2×1; cover of the other sites: H; at a surface Ge atom next to Ge)", "what_changes": "the reaction", "here": "GeH₃(g) + H* → GeH₄(g)"}, {"series": "abstraction by a radical, as the site's atoms change (reaction: GeH₃(g) + H* → GeH₄(g); crystal: Si; face: (001)-2×1; cover of the other sites: H)", "what_changes": "the site's atoms", "here": "at a surface Ge atom next to Ge"}], "method": {"slab": "The slab has 7 atomic layers, and was built at the bulk's r²SCAN+rVV10 lattice constants. Its lowest two layers are held, as is the underside's ending of H. The top's reconstruction and cover were chosen, and weren't tested against others. For this record DFT relaxed all but the 64 held atoms of the slab's 160 (Ge₂Si₁₁₀H₄₈), in a periodic cell of 15.37 by 15.37 Å at 90° (2.36 nm²) that is 25 Å high. Any DFT that went into making the slab beforehand, as for its lattice constants, was done in our DFT code, another plane-wave PAW code.", "dft": "Plane-wave PAW DFT in VASP 6.6.1, with a cutoff of 500 eV, the single k-point (0.25, 0.25), Gaussian smearing of 0.02 eV and a dipole correction. Each gas is one molecule in a box, at the same cutoff. The PAW datasets are VASP's Ge_d, H_GW and Si, whose projectors are applied in real space on slabs. Structures were converged on r²SCAN+rVV10's own forces, to 0.03 eV/Å unless a doubt says otherwise, by our optimiser, in which a learned potential only chooses the next point. Each energy is then a single point from a fresh start, with its total moment held at a whole number. Where a closed shell on a slab had orbitals that polarise easily, or a narrow gap, a start with opposed moments was tried too, and a triplet if that won, if the gap was narrow or, in r²SCAN+rVV10, if one atom had filled and empty levels close together. A molecule with a small gap was tried at other total moments. Other methods began from r²SCAN+rVV10's moments, and on a slab kept an open shell's total. The lowest state is given, and that search can miss a lower one. The values in HSE06-D3(BJ), rev-vdW-DF2 and RPBE are such single points on r²SCAN+rVV10's structures, and not those methods' own minima or saddles. RPBE has no dispersion term, so can put a state that dispersion binds, as it does a large adsorbed molecule, far too high. Short launches in RPBE start each run, seed its spins, and print the charges of r²SCAN+rVV10's orbitals, which they then hold still. Their energies and forces, of which VASP can warn, aren't used.", "search": "Paths were searched with the potential PET-MAD (PET-MAD-S 1.6, learned from r²SCAN without spin), with D3(BJ) added. From 1 choice of reacting atoms it relaxed 80 poses with the bonds half made, tried to climb from 16 of them to saddles, and drove the bonds from 10 other starts, and found 9 paths, repeats included. One of the lowest paths was then tried in DFT. A lower path, or another reaction altogether, may exist. Any barrier between the gas and the path's start wasn't searched for in DFT.", "clusters": "A value “on a cluster” is the slab's in HSE06-D3(BJ), plus the named method's less HSE06-D3(BJ)'s on H13Ge3Si2, which is cut from each structure around the reacting atoms, with H on its 8 cut bonds. A gas is its own cluster. Those runs are PySCF's, all-electron and scalar-relativistic (X2C), with density fitting and no counterpoise correction. The functionals are in x2c-TZVPPall with added diffuse functions, and the VV10 and rVV10 terms are evaluated on densities that were converged without them. CCSD(T) is on restricted Hartree–Fock orbitals in x2c-TZVPPall, with a frozen core, and without the empty natural orbitals that MP2 and HSE06 hardly fill. MP2 adds those orbitals and the step to x2c-QZVPPall with diffuse functions, without extrapolating. Whatever the cluster leaves out, such as most of a molecule's binding by dispersion, stays the hybrid's. As a test of the cut, the change from r²SCAN+rVV10 to HSE06-D3(BJ) in the reaction energy differs by 0.03 eV between cluster and slab, or 5% of that value. In six other cases, ωB97M-V's values on a cluster lay a mean 0.07 eV (6%) from its values on the whole slab in our DFT code, mostly binding more, and 0.19 eV (25%) for one adsorption.", "zero_point_terms": "They are harmonic, from the vibrations of 10 atoms at and around the reacting bonds, with all the others held. Each is for r²SCAN+rVV10's own states, and needn't suit a method whose value is between others. DFT's are from central differences of 0.03 Å, which soften the turning of an X–H, so that a free H₂'s or HF's reads up to about 200i cm⁻¹. "}, "known_errors": ["This sort of step missed our check against measurements. Against 3 measured activation energies for an H atom to take hydrogen from silicon or diamond, with zero-point terms added and the lowest of our mechanisms for each, r²SCAN+rVV10 was off by 0.15 eV on average (131% of their mean size), and too low in each. Most of that error is diamond's, as silicon has almost no barrier. These checks, and any counts of repeated searches, are from calculations in our DFT code, another code. On our DFT code's structures for 81 cases, VASP's barriers and energies differed from that code's by a mean 0.016 eV in r²SCAN+rVV10 (1.4% of their mean size), by 0.009 eV or less in HSE06-D3(BJ) and RPBE (under 1%), and by 0.031 eV in rev-vdW-DF2 (3%). In the 38 quickest of 64 cases that were repeated whole, r²SCAN+rVV10's values differed by a median 0.013 eV (1%). But three of those searches ended with another path or site, and had values up to fourfold, or 1.5 eV, apart.", "In 94 random steps of this kind, a second search with two to four times the tries found a path more than 0.1 eV lower, or one with no barrier, in 6, where barriers averaged 1.0 eV. Six slower ones hadn't ended, and neither search can find a mechanism that wasn't among its routes.", "In our DFT code, a finer k-mesh moved barriers and reaction energies by under 0.01 eV on average (under 1%), and by 0.17 eV at most.", "Energies are electronic ones, extrapolated to no smearing, with no zero-point, thermal or entropy terms and no spin–orbit coupling. They hold for this slab and coverage, and the slab's size wasn't varied for this case."], "reacting_bonds": {"site_and_mechanism": "the radical bonds to the H atom", "bonds_to_form": ["Ge161–H159"], "bonds_to_break": ["Ge11–H159"]}, "outcome": "No barrier was found along this path. DFT followed it downhill to the reacted state. It starts 0.07 eV below the reactants apart, with the gas's nearest atom 3.5 Å from one of the surface's. The path's largest rise is from the path's end to the products apart.", "values": [{"quantity": "barrier from the path's start to its end", "definition": "No saddle was found, in r²SCAN+rVV10. The other methods didn't test that.", "eV": {"r²SCAN+rVV10": 0.0}}, {"quantity": "largest rise", "definition": "Each method's own largest rise from one state to a later one, between the reactants and the products, among the states that it calculated. In r²SCAN+rVV10 it's from the path's end to the products apart.", "eV": {"r²SCAN+rVV10": 0.21, "CCSD(T) on a cluster": 0.27, "HSE06-D3(BJ)": 0.31, "rev-vdW-DF2": 0.21, "RPBE": 0.0, "ωB97M-V on a cluster": 0.28}, "agreement": "The slab's 3 methods with dispersion span 0.10 eV, or 48% of r²SCAN+rVV10's value.", "zero_point_term_to_add_eV": {"r²SCAN+rVV10": -0.02}}, {"quantity": "reaction energy", "definition": "The energy of the products apart less that of the reactants apart. It's negative where the step releases energy. The surface after was relaxed from this path's end, and may not be in its lowest form.", "eV": {"r²SCAN+rVV10": -0.53, "CCSD(T) on a cluster": -0.54, "HSE06-D3(BJ)": -0.55, "rev-vdW-DF2": -0.59, "RPBE": -0.59, "ωB97M-V on a cluster": -0.54}, "agreement": "The slab's 3 methods with dispersion agree on the sign, and span 0.06 eV, or 11% of r²SCAN+rVV10's value. RPBE, without dispersion, has the same sign as r²SCAN+rVV10.", "zero_point_term_to_add_eV": {"r²SCAN+rVV10": 0.06}}, {"quantity": "reaction energy before anything leaves", "definition": "The energy of the path's end less that of the reactants apart.", "eV": {"r²SCAN+rVV10": -0.74, "CCSD(T) on a cluster": -0.81, "HSE06-D3(BJ)": -0.86, "rev-vdW-DF2": -0.8, "RPBE": -0.42, "ωB97M-V on a cluster": -0.82}, "agreement": "The slab's 3 methods with dispersion agree on the sign, and span 0.12 eV, or 16% of r²SCAN+rVV10's value. RPBE, without dispersion, has the same sign as r²SCAN+rVV10.", "zero_point_term_to_add_eV": {"r²SCAN+rVV10": 0.08}}, {"quantity": "desorption energy of what leaves", "definition": "The energy of the products apart less that of the path's end. It includes the surface's relaxation afterwards, and no barrier to it was searched for.", "eV": {"r²SCAN+rVV10": 0.21, "CCSD(T) on a cluster": 0.27, "HSE06-D3(BJ)": 0.31, "rev-vdW-DF2": 0.21, "RPBE": -0.17, "ωB97M-V on a cluster": 0.28}, "agreement": "The slab's 3 methods with dispersion agree on the sign, and span 0.10 eV, or 48% of r²SCAN+rVV10's value. RPBE, without dispersion, has the opposite sign to r²SCAN+rVV10.", "zero_point_term_to_add_eV": {"r²SCAN+rVV10": -0.02}}], "notes": ["HSE06-D3(BJ)'s exact exchange is on VASP's coarser grid (PRECFOCK = Fast). "], "states": {"about": "All of these are r²SCAN+rVV10's, unless a key names another method. An atom's number is its place in the cell, and a bonded neighbour is any atom within about 1.3 times the sum of the covalent radii, which at a saddle can be a mere contact. Energies count from the surface before the step, with any arriving gas far away. Stiff vibrations are the harmonic ones above 1300 cm⁻¹, of the atoms around the reacting bonds alone. An atom's moment is that within its Voronoi cell. A slab's gap and edges are those of the whole thin slab at its k-points, surface states and underside included, so they aren't the material's own. Those points omit Γ, so they can overstate even the slab's gap, and serve only to compare states. Where a molecule has no bound empty level, its LUMO is a state of its box. The dipole is the whole cell's, and is positive where its positive end is on top. Bader's charges are left out where their basins were doubtful, and on a slab with covalent bonds between like atoms, where their signs can mislead. Hirshfeld's are on another scale, and are usually several times smaller. ", "in_order": [{"state": "the surface before the step", "is": "a minimum", "lengths_Å": {"Ge11–H159": 1.54}, "stiff_vibrations_per_cm": [2060, 2066], "bonded_neighbours_Å": {"Ge11": "H159 1.54, Si23 2.39, Si27 2.39, Ge12 2.49", "H159": "Ge11 1.54"}, "hirshfeld_charges_e": {"Ge11": 0.06, "H159": -0.06}, "gap_eV": {"r²SCAN+rVV10": 1.99, "HSE06-D3(BJ)": 2.42}, "band_edges_from_the_vacuum_eV": {"r²SCAN+rVV10": {"highest_filled": -5.38, "lowest_empty": -3.39}, "HSE06-D3(BJ)": {"highest_filled": -5.61, "lowest_empty": -3.19}}, "dipole_e_Å": 0.21}, {"state": "the arriving gas", "is": "a molecule of GeH₃", "stiff_vibrations_per_cm": [2094, 2145, 2147], "bonded_neighbours_Å": {"Ge161": "H164 1.53, H163 1.53, H162 1.53"}, "hirshfeld_charges_e": {"Ge161": 0.19}, "moments_muB": {"molecule": 1.0, "Ge161": 0.68, "H162": 0.11, "H163": 0.11, "H164": 0.11}, "homo_lumo_gap_eV": {"r²SCAN+rVV10": 2.29, "HSE06-D3(BJ)": 2.73}}, {"state": "the path's start", "is": "no minimum, but the point from which DFT's free relaxation began, as the potential's search placed it", "energy_eV": -0.07, "lengths_Å": {"Ge161–H159": 3.52, "Ge11–H159": 1.54}}, {"state": "the path's end", "is": "a minimum", "energy_eV": -0.74, "lengths_Å": {"Ge161–H159": 1.53, "Ge11–H159": 3.47}, "stiff_vibrations_per_cm": [2064, 2134, 2152, 2161, 2165], "bonded_neighbours_Å": {"Ge11": "Si27 2.40, Si23 2.40, Ge12 2.50", "H159": "Ge161 1.53", "Ge161": "H162 1.52, H164 1.52, H163 1.52, H159 1.53"}, "hirshfeld_charges_e": {"Ge11": 0.02, "H159": -0.07, "Ge161": 0.23}, "moments_muB": {"cell": 1.0, "Ge11": 0.57}, "gap_eV": {"r²SCAN+rVV10": 1.0, "HSE06-D3(BJ)": 1.37}, "dipole_e_Å": 0.22}, {"state": "the surface after the step", "is": "a minimum", "stiff_vibrations_per_cm": [2065], "bonded_neighbours_Å": {"Ge11": "Si23 2.40, Si27 2.40, Ge12 2.50"}, "hirshfeld_charges_e": {"Ge11": 0.01}, "moments_muB": {"cell": 1.0, "Ge11": 0.6}, "gap_eV": {"r²SCAN+rVV10": 1.01, "HSE06-D3(BJ)": 1.38}, "band_edges_from_the_vacuum_eV": {"r²SCAN+rVV10": {"highest_filled": -5.12, "lowest_empty": -4.11}, "HSE06-D3(BJ)": {"highest_filled": -5.3, "lowest_empty": -3.92}}, "dipole_e_Å": 0.2}, {"state": "the leaving gas", "is": "a molecule of GeH₄", "lengths_Å": {"Ge161–H159": 1.52}, "stiff_vibrations_per_cm": [2156, 2172, 2173, 2174], "bonded_neighbours_Å": {"H159": "Ge161 1.52", "Ge161": "H159 1.52, H162 1.52, H164 1.52, H163 1.52"}, "hirshfeld_charges_e": {"H159": -0.06, "Ge161": 0.25}, "homo_lumo_gap_eV": {"r²SCAN+rVV10": 8.43, "HSE06-D3(BJ)": 8.66}}]}, "structures": {"about": "Positions in Å of the reacting groups and the atoms that hold them, with the vacuum along +z. The slab is periodic in its plane, so two bonded atoms may be printed a cell apart. The minima and saddles are r²SCAN+rVV10's.", "the path's start": "Ge11 8.35 7.69 15.03; Ge12 10.85 7.69 15.03; Si23 7.79 5.74 13.76; Si27 7.79 9.63 13.76; H159 7.79 7.69 16.47; Ge161 6.76 8.28 19.78; H162 5.58 9.24 19.60; H163 7.85 8.93 20.64; H164 6.30 6.96 20.40", "the path's end": "Ge11 8.39 7.69 15.02; Ge12 10.89 7.69 15.02; Si23 7.78 5.74 13.76; Si27 7.79 9.64 13.77; H159 5.78 9.57 16.31; Ge161 6.01 9.67 17.82; H162 5.82 11.12 18.26; H163 7.43 9.22 18.13; H164 5.01 8.78 18.54"}, "run_times": ["relaxations with the learned potential PET-MAD and D3(BJ) (160 atoms): 36 s on 8 vCPUs (AMD EPYC).", "search for the step's paths with the learned potential PET-MAD and D3(BJ) (164 atoms): 1,867 s on 16 vCPUs (AMD EPYC).", "single points of a molecule or a capped cluster in HSE06-D3(BJ), ωB97M-V, r²SCAN+rVV10, in a triple-zeta basis, in PySCF, 5 runs (4 to 18 atoms): 26 to 299 s each on 8 vCPUs (AMD EPYC, Intel Xeon).", "CCSD(T) of a molecule or a capped cluster in a triple-zeta basis, with MP2 in a quadruple-zeta one, in PySCF, 3 runs (4 to 14 atoms): 15 to 221 s each on 8 vCPUs (AMD EPYC, Intel Xeon).", "CCSD(T) of a molecule or a capped cluster in a triple-zeta basis, with MP2 in a quadruple-zeta one, in PySCF, 2 runs (13 to 18 atoms): 756 to 4,046 s each on 16 vCPUs (AMD EPYC)."]}